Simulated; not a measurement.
{"formula": "CsScV2O7", "space_group": "C2", "property": "relaxed structure and formation energy", "method": {"name": "r²SCAN", "program": "dft", "known_error": "On oxides and halides in our tests, it missed measured formation enthalpies by 0.07 eV per atom and volumes by 1% on average. Its competing phases and elements may have used any of our builds. Put on one zero, their energies agreed within 0.13 meV per atom in nine of ten, but about one magnetic run in fifty ended in another state."}, "notes": ["The hull is built from a list of measured and predicted phases of these elements, in the same method. Most of those were relaxed by a learned potential and then loosely by DFT, which in a few left the potential's cell as it was.", "In our tests the cohesive energies of 22 transition metals missed by 0.4 eV per atom on average, and a compound carries its elements' errors in proportion.", "A label such as O1 counts that element's sites, in the structure's order.", "The formation energy is relative to bcc Cs, hcp Sc (ferromagnetic in r²SCAN, unlike the real metal; the moments lower that metal by about 40 meV per Sc atom), bcc V and O₂ molecules.", "In a chromate or an alkali metal's vanadate, the gap in r²SCAN can be too wide, as four were by 15 to 23% in our tests."], "values": {"formation_energy_eV_per_atom": -2.83, "energy_above_hull_meV_per_atom": 57, "cohesive_energy_eV_per_atom": 5.92, "band_gap_eV": 3.83, "gap_is_direct": true, "least_direct_gap_eV": 3.83, "density_g_per_cm3": 3.16, "volume_Å3_per_atom": 18.74, "magnetic_order": "none", "dimensions_of_bonding": 3, "is_polar": true, "nearest_neighbours_Å": {"V–O": 1.67, "Sc–O": 2.08, "Cs–O": 3.13}, "neighbours": {"Cs": "10 O at 3.13 to 3.50 Å [2 more O at 4.03 Å]", "Sc": "6 O (2 at 2.08, 2 at 2.12 and 2 at 2.18 Å) [ScO₆ octahedron, angles 72 to 107°]", "V": "4 O at 1.67 to 1.80 Å [VO₄ tetrahedron, angles 98 to 113°]", "O1": "2 V at 1.80 Å (120° apart) and 2 Cs at 3.39 Å", "O2 and O4": "1 V at 1.67 to 1.70 Å, 1 Sc at 2.08 to 2.18 Å (V–O–Sc 93 to 130°) and 1 Cs at 3.13 to 3.31 Å", "O3": "1 V at 1.68 Å, 1 Sc at 2.12 Å (V–O–Sc 95°) and 2 Cs at 3.38 and 3.50 Å"}, "shortest_distances_of_other_pairs_Å": {"Sc–V": 2.82, "V–V": 3.12, "Cs–V": 3.89}, "lowest_mixture_of_other_formulas": [{"formula": "ScVO4", "space_group": "I4_1/amd", "share_of_atoms": 0.545, "formation_energy_eV_per_atom": -3.138, "structure_is_from": "the Materials Project"}, {"formula": "CsVO3", "space_group": "Pbcm", "share_of_atoms": 0.455, "formation_energy_eV_per_atom": -2.556, "structure_is_from": "the Materials Project"}], "energy_above_that_mixture_meV_per_atom": 44}, "structure": {"cell": {"a": 7.86, "b": 8.98, "c": 5.851, "beta": 93.62}, "sites": [["Cs", "2a", 0, 0, 0], ["Sc", "2b", 0, 0.6321, 0.5], ["V", "4c", 0.1962, 0.2912, 0.5586], ["O", "2b", 0, 0.1915, 0.5], ["O", "4c", 0.1551, 0.4663, 0.6496], ["O", "4c", 0.1756, 0.6935, 0.255], ["O", "4c", 0.1801, 0.7887, 0.6642]], "relaxed_in": "r²SCAN", "before_relaxation": {"source": "a calculated one from the Open Quantum Materials Database", "space_group": "C2", "cell": {"a": 7.649, "b": 8.888, "c": 5.445, "beta": 93.12}, "sites": [["Cs", "2a", 0, 0, 0], ["Sc", "2b", 0, 0.6204, 0.5], ["V", "4c", 0.1939, 0.2826, 0.5768], ["O", "2b", 0, 0.1712, 0.5], ["O", "4c", 0.1472, 0.4584, 0.6876], ["O", "4c", 0.1748, 0.6781, 0.2262], ["O", "4c", 0.1778, 0.7859, 0.667]]}}, "notes_on_the_results": {"notes": ["DFT reaches this structure both by itself and after a learned potential has taken the relaxation's first steps. No distortion of lower symmetry was looked for, except any that an order of spins or orbitals brings, so the crystal may be unstable against one.", "Through its 6 O, Sc shares edges with 2 V, and corners with 2 V. Through its 4 O, V shares an edge with 1 Sc, and corners with 1 Sc and 1 V (V–O–V 120°). That count leaves out Cs.", "The crystal lies 57 meV per atom above another structure of this formula, one from our own calculations in space group R3m. That structure has a formation energy of −2.887 eV per atom and 18.2 Å³ per atom, and is listed with 11 atoms in its primitive cell. On its own mesh of k-points, that structure's gap is 3.1 eV in r²SCAN.", "No moments survive from a start with parallel spins.", "The band gap is direct, at Γ."]}, "run_times": {"relaxation_and_ground_state": ["The learned potential PET-OMat, first guess at the structure, which DFT may not use (11 atoms): 9 s on 4 vCPUs (AMD EPYC).", "r²SCAN single point, 3 runs (11 atoms): from 24 s (48 k-points, spin-polarised) to 35 s (200 k-points) on 4 vCPUs (Intel Xeon), summing to 84 s.", "r²SCAN relaxation, 4 runs (11 atoms): from 5 s (36 k-points, 2 steps) to 34 s (45 k-points, 7 steps) on 4 vCPUs, summing to 73 s.", "r²SCAN single point with band energies (11 atoms, 48 k-points, bands at 89 k-points): 10 s on 16 vCPUs (Intel Xeon).", "r²SCAN single point with band energies (11 atoms, 48 k-points, bands at 11 k-points): 6 s on 4 vCPUs (AMD EPYC).", "Together these used 14 vCPU-minutes."]}}